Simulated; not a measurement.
{"property": "hyperfine couplings of a paramagnetic defect, as ESR and ENDOR would see them", "host": "crystalline InGaZnO₄, with Ga and Zn ordered in rows", "formula": "InGaZnO4", "defect": "a vacancy of Ga next to an interstitial H", "symbol": "v_Ga–H_i", "charge": -1, "spin_S": "1/2", "method": "Every coupling is calculated by DFT, and not measured, in the plane-wave PAW program VASP 6.6.1 (a patched build), with the tensors as in Szász, Hornos, Marsman and Gali (Phys. Rev. B 88, 075202). Each is under its method's name: the screened hybrid HSE06; DD-PBE0, an unscreened hybrid with a share of 1/ε∞ = 0.247 of exact exchange (with ε∞ from r²SCAN in our DFT code); the meta-GGA r²SCAN; or the GGA PBEsol. With less exact exchange a trapped carrier tends to spread further. The cell has 168 sites, on r²SCAN's lattice from our DFT code, with the Γ point alone, a cutoff of 405 eV and the PAW files Ga_d_GW, H, In_d, O and Zn_GW. The starting structure and the spin came from an earlier search over sites, shapes and spins, in r²SCAN and HSE06 in our DFT code. HSE06 relaxed it at that spin, aiming at forces under 0.05 eV/Å. Each method was then made self-consistent at that one structure and spin, from HSE06's orbitals. The contact term includes VASP's perturbative term for the core's polarisation at O, which VASP finds with a GGA's potential in every method. It leaves out the frozen core's polarisation at Ga, In and Zn. The calculation is scalar-relativistic, with no spin–orbit coupling, and so has no g shift and no orbital term. It has no vibrations either. Nuclear spins, moments and abundances are from EasySpin's table, after Stone (IAEA INDC(NDS)-0658 and 0650). For Zn the quadrupole moment is from Stone's later table (INDC(NDS)-0833).", "lab_check": "For nuclei other than transition-metal guests' own, the method passed its check against 73 measured couplings of 45 centres: HSE06's median error in a coupling's size was 7%, with 65 within 30%. DD-PBE0's was 7%, r²SCAN's 10% and PBEsol's 19%. HSE06's median error in 16 measured quadrupole couplings' sizes was 8%, and 58 of 71 centres had the point group of their source's model. Signs weren't checked, and many of the measured values were read from abstracts or from others' tables. Another 8 measured centres have no finished calculation.", "known_error": "In tests in HSE06 on a few centres, the largest coupling of the atom with the most spin changed by up to 7% in a cell twice as large (5 centres, in SiC, AlN, Si₃N₄ and HfO₂), by up to 3% with a higher cutoff and finer grids (9 centres), and by under 1% when relaxed further (10). In the first two of those tests, weaker couplings changed by up to 11% and 6%. All of those were at the Γ point. For five more centres in smaller cells of InGaZnO₄, In₂O₃ and ZnO, three of them at a mean-value point, the higher cutoff and finer grids changed none by over 4%. In narrower gaps the spin reaches further, and the errors are larger: for Se⁺ in Si, in PBEsol, 512 sites on a mesh changed the nearest Si's coupling by about 20%, and a weaker one by over a factor of two. Each PAW file was tested on a few small radicals or free ions, against all-electron X2C in PySCF in the same functional, with the coupling's operator by our own code. Each isotope below has VASP's error in a for the worst test with s-like spin, and for the worst with pure p or d spin, whose a comes from polarisation alone, where there was such a test. Those errors are percentages of the all-electron HSE06 value, and a positive one lies on the side away from zero. With p or d spin, much of r²SCAN's and PBEsol's difference from HSE06 in a is this error in the core's treatment, so b and the atoms' spins compare the functionals more fairly. The field gradients weren't tested in that way. Quadrupole couplings of B, Zn, Ga, Ge and In may be somewhat off. Searching 61 defects again, with three times the random moves, found a lower state at 7 of their 183 stable charges (4%).", "definitions": "Couplings are for H = S·A·I, with the state's whole spin S, and include the sign of the isotope's magnetic moment. The isotropic part a is the contact term. The axial part b is half of the dipolar principal value of largest size, so an axial tensor has a + 2b along its axis and a − b across it. At g = 2, 28.0 MHz splits a line by 1 mT. Vzz is the electric field gradient's principal value of largest size, and η is |Vxx − Vyy|/|Vzz|. In the methods other than HSE06, b and Vzz are from the principal values whose axes lie nearest to HSE06's. An atom's spin is the net spin, in electrons, of all the space that is nearer to it than to any other atom, so a vacancy's is shared among its neighbours. The parts by angular momentum are those within its PAW sphere, which misses much of a diffuse orbital and can take in some of a neighbour's. Places are in Å from the defect's middle. They and the axes are in the Cartesian frame of the primitive cell below. A small v is a vacancy.", "notes": ["In the search this charge was never the lowest, at any Fermi level in the gap, so it would be seen only out of equilibrium, as after light or irradiation.", "The a of Zn is rough here, as it leaves out the core's polarisation. VASP's term for that is 16% of it in PBEsol."], "structure_in_HSE06": {"in_words": "One H lies between the sites, with 1 O at 0.98 Å. A 5-fold site of Ga is empty, 0.96 Å from the H.", "atoms_as_element_x_y_z_spin": ["H 0.42 0.22 0.05 0.00", "O 1.18 0.69 -0.36 0.00", "O -0.43 -0.19 2.01 0.02", "O -2.19 0.89 -0.31 0.80", "O -0.36 -2.34 -0.40 0.00", "Zn 2.88 -0.27 0.04 0.00", "O -0.40 -0.19 -2.59 0.01", "Zn 1.21 2.64 0.05 0.00", "Ga 1.18 0.69 -2.53 0.00"]}, "spin_on_all_atoms_by_element": {"HSE06": {"Ga": -0.01, "H": 0.0, "In": 0.0, "O": 0.99, "Zn": 0.02}, "DD-PBE0": {"Ga": -0.01, "H": 0.0, "In": 0.0, "O": 0.99, "Zn": 0.02}, "r²SCAN": {"Ga": -0.01, "H": 0.0, "In": 0.0, "O": 0.95, "Zn": 0.06}, "PBEsol": {"Ga": -0.01, "H": 0.0, "In": 0.0, "O": 0.91, "Zn": 0.1}}, "isotopes": {"¹H": {"I": "1/2", "γ/2π_MHz/T": 42.577, "natural_abundance_percent": 99.9885, "tests_on_radicals": {"with s-like spin": {"all_electron_a_in_HSE06_MHz": 1440, "VASP's_error_percent": {"HSE06": 0, "r²SCAN": 1, "PBEsol": 0}}}}, "¹⁷O": {"I": "5/2", "γ/2π_MHz/T": -5.774, "Q_barn": -0.0256, "natural_abundance_percent": 0.038, "tests_on_radicals": {"with s-like spin": {"all_electron_a_in_HSE06_MHz": -275, "VASP's_error_percent": {"HSE06": 3, "r²SCAN": 15, "PBEsol": 6}}, "with pure p spin": {"all_electron_a_in_HSE06_MHz": -58.8, "VASP's_error_percent": {"HSE06": 5, "r²SCAN": 69, "PBEsol": 19}}, "VASP's_error_in_b_in_HSE06_percent": 2}}, "⁶⁹Ga": {"I": "3/2", "γ/2π_MHz/T": 10.248, "Q_barn": 0.171, "natural_abundance_percent": 60.108, "tests_on_radicals": {"with s-like spin": {"all_electron_a_in_HSE06_MHz": 1783, "VASP's_error_percent": {"HSE06": -1, "r²SCAN": -3, "PBEsol": 0}}, "with pure p spin": {"all_electron_a_in_HSE06_MHz": -310, "VASP's_error_percent": {"HSE06": 22, "r²SCAN": 31, "PBEsol": 5}}, "VASP's_error_in_b_in_HSE06_percent": -2}}, "⁶⁷Zn": {"I": "5/2", "γ/2π_MHz/T": 2.669, "Q_barn": 0.122, "natural_abundance_percent": 4.1, "tests_on_radicals": {"with s-like spin": {"all_electron_a_in_HSE06_MHz": 577, "VASP's_error_percent": {"HSE06": -2, "r²SCAN": -1, "PBEsol": 0}}, "VASP's_error_in_b_in_HSE06_percent": 3}}, "¹¹⁵In": {"I": "9/2", "γ/2π_MHz/T": 9.386, "Q_barn": 0.77, "natural_abundance_percent": 95.71, "tests_on_radicals": {"with s-like spin": {"all_electron_a_in_HSE06_MHz": 3007, "VASP's_error_percent": {"HSE06": -3, "r²SCAN": 0, "PBEsol": 1}}, "with pure p spin": {"all_electron_a_in_HSE06_MHz": -489, "VASP's_error_percent": {"HSE06": -3, "r²SCAN": 2, "PBEsol": -2}}, "VASP's_error_in_b_in_HSE06_percent": 0}}}, "about_the_shells": "No symmetry was imposed on the runs. The approximate point group has those of the crystal's operations that keep the nearby atoms within 0.07 Å (0.2 Å in a flexible network, if its bonds match), and the main spins and their couplings within 15%, in HSE06 or on a mesh if one was run. Spins and tensors are averaged over it, since the supercell and its k-point often have less symmetry than the defect. Where they split like nuclei by more than that, the group found is too low. A shell is the nuclei of one element that lie about as far from the defect's middle and whose principal values match within about 5% of the largest, by symmetry or by chance. Its values are their mean, and its place, neighbours and axis are those of one of them. Only the defect's own atoms, those with the most spin and the most strongly coupled are given, and none that lies nearly as close to the defect's image in the next cell. The values are for one frozen structure, whose spin can be gathered on fewer atoms than ESR finds. A real centre that hops or tunnels between like distortions shows their average, and one on another of the host's sites may differ.", "approximate_point_group": "C1", "shells": [{"nucleus": "¹H", "count": 1, "role": "the defect's own", "place_Å": "0.42 0.22 0.05", "from_the_nearest_atom_with_the_most_spin_Å": 2.71, "neighbours": "1 O at 0.98 Å", "spin_on_each_atom": {"HSE06": -0.001, "DD-PBE0": -0.001, "r²SCAN": -0.002, "PBEsol": -0.001}, "isotropic_a_MHz": {"HSE06": 0.1, "DD-PBE0": 0.12, "r²SCAN": 0.1, "PBEsol": 0.03}, "axial_b_MHz": {"HSE06": 2.97, "DD-PBE0": 2.98, "r²SCAN": 2.31, "PBEsol": 1.6}, "principal_values_in_HSE06_MHz": [6.04, -3.32, -2.42], "axis_of_b_in_HSE06": "0.97 -0.24 0.10"}, {"nucleus": "¹⁷O", "count": 1, "role": "the one with the most spin in HSE06", "place_Å": "-2.19 0.89 -0.31", "neighbours": "1 Ga at 1.89 Å and 1 Zn at 2.00 Å", "spin_on_each_atom": {"HSE06": 0.797, "DD-PBE0": 0.799, "r²SCAN": 0.649, "PBEsol": 0.476}, "spin_in_its_sphere_in_HSE06": {"s": 0.012, "p": 0.65}, "isotropic_a_MHz": {"HSE06": -45.5, "DD-PBE0": -44.7, "r²SCAN": -81.6, "PBEsol": -19.8}, "core's_part_of_a_in_HSE06_MHz": 104, "axial_b_MHz": {"HSE06": -121, "DD-PBE0": -121, "r²SCAN": -99.9, "PBEsol": -70.9}, "principal_values_in_HSE06_MHz": [-287, 75.6, 74.5], "axis_of_b_in_HSE06": "0.21 -0.27 0.94", "quadrupole_coupling_eQVzz/h_MHz": {"HSE06": -13.1, "DD-PBE0": -13.2, "r²SCAN": -10.2, "PBEsol": -6.47}, "η_in_HSE06": 0.43}, {"nucleus": "⁶⁹Ga", "count": 1, "place_Å": "-2.09 2.75 0.00", "from_the_nearest_atom_with_the_most_spin_Å": 1.89, "neighbours": "5 O at 1.86 to 2.18 Å", "spin_on_each_atom": {"HSE06": -0.01, "DD-PBE0": -0.01, "r²SCAN": -0.01, "PBEsol": -0.006}, "spin_in_its_sphere_in_HSE06": {"s": -0.005, "p": -0.01, "d": 0.001}, "isotropic_a_MHz": {"HSE06": -90.4, "DD-PBE0": -89.7, "r²SCAN": -83.8, "PBEsol": -68.1}, "axial_b_MHz": {"HSE06": -0.89, "DD-PBE0": -0.88, "r²SCAN": -0.96, "PBEsol": -0.46}, "principal_values_in_HSE06_MHz": [-92.2, -90.0, -89.0], "axis_of_b_in_HSE06": "0.06 0.92 0.39", "quadrupole_coupling_eQVzz/h_MHz": {"HSE06": -11.6, "DD-PBE0": -11.7, "r²SCAN": -10.3, "PBEsol": -9.61}, "η_in_HSE06": 0.38}, {"nucleus": "¹⁷O", "count": 1, "place_Å": "-2.06 2.62 -2.18", "from_the_nearest_atom_with_the_most_spin_Å": 2.55, "neighbours": "2 Ga at 1.89 to 2.18 Å and 2 Zn at 1.98 to 1.99 Å", "spin_on_each_atom": {"HSE06": 0.088, "DD-PBE0": 0.087, "r²SCAN": 0.089, "PBEsol": 0.077}, "spin_in_its_sphere_in_HSE06": {"s": 0.004, "p": 0.08}, "isotropic_a_MHz": {"HSE06": -24.0, "DD-PBE0": -24.0, "r²SCAN": -21.8, "PBEsol": -11.9}, "core's_part_of_a_in_HSE06_MHz": 12.9, "axial_b_MHz": {"HSE06": -15.6, "DD-PBE0": -15.5, "r²SCAN": -15.6, "PBEsol": -12.7}, "principal_values_in_HSE06_MHz": [-55.2, -8.52, -8.39], "axis_of_b_in_HSE06": "0.04 0.82 -0.58", "quadrupole_coupling_eQVzz/h_MHz": {"HSE06": 2.94, "DD-PBE0": 2.95, "r²SCAN": 3.04, "PBEsol": 3.0}, "η_in_HSE06": 0.99}, {"nucleus": "⁶⁷Zn", "count": 1, "place_Å": "-2.10 0.68 -2.60", "from_the_nearest_atom_with_the_most_spin_Å": 2.3, "neighbours": "4 O at 1.91 to 2.00 Å", "spin_on_each_atom": {"HSE06": 0.018, "DD-PBE0": 0.018, "r²SCAN": 0.04, "PBEsol": 0.048}, "spin_in_its_sphere_in_HSE06": {"s": -0.007, "p": -0.006, "d": 0.031}, "isotropic_a_MHz": {"HSE06": -29.6, "DD-PBE0": -29.4, "r²SCAN": -34.2, "PBEsol": -21.1}, "axial_b_MHz": {"HSE06": 3.6, "DD-PBE0": 3.6, "r²SCAN": 5.97, "PBEsol": 6.24}, "principal_values_in_HSE06_MHz": [-34.1, -32.3, -22.4], "axis_of_b_in_HSE06": "-0.07 -0.04 1.00", "quadrupole_coupling_eQVzz/h_MHz": {"HSE06": -11.7, "DD-PBE0": -11.7, "r²SCAN": -12.3, "PBEsol": -11.2}, "η_in_HSE06": 0.69}, {"nucleus": "⁶⁷Zn", "count": 1, "place_Å": "-3.79 -0.27 0.02", "from_the_nearest_atom_with_the_most_spin_Å": 2.0, "neighbours": "4 O at 1.96 to 2.00 Å", "spin_on_each_atom": {"HSE06": 0.002, "DD-PBE0": 0.003, "r²SCAN": 0.012, "PBEsol": 0.019}, "spin_in_its_sphere_in_HSE06": {"s": -0.004, "p": -0.005, "d": 0.011}, "isotropic_a_MHz": {"HSE06": -15.8, "DD-PBE0": -15.6, "r²SCAN": -17.4, "PBEsol": -13.6}, "axial_b_MHz": {"HSE06": -1.26, "DD-PBE0": -1.26, "r²SCAN": -2.31, "PBEsol": -2.74}, "principal_values_in_HSE06_MHz": [-18.3, -14.9, -14.2], "axis_of_b_in_HSE06": "-0.32 0.90 0.29", "quadrupole_coupling_eQVzz/h_MHz": {"HSE06": 8.67, "DD-PBE0": 8.71, "r²SCAN": 8.08, "PBEsol": 7.1}, "η_in_HSE06": 0.58}, {"nucleus": "⁶⁹Ga", "count": 1, "place_Å": "-0.45 3.56 -2.50", "from_the_nearest_atom_with_the_most_spin_Å": 3.86, "neighbours": "5 O at 1.89 to 2.15 Å", "spin_on_each_atom": {"HSE06": 0.001, "DD-PBE0": 0.001, "r²SCAN": 0.001, "PBEsol": 0.001}, "spin_in_its_sphere_in_HSE06": {"s": -0.001, "p": 0.001, "d": 0.001}, "isotropic_a_MHz": {"HSE06": -12.8, "DD-PBE0": -12.5, "r²SCAN": -16.0, "PBEsol": -8.93}, "axial_b_MHz": {"HSE06": 1.52, "DD-PBE0": 1.53, "r²SCAN": 1.47, "PBEsol": 1.36}, "principal_values_in_HSE06_MHz": [-14.6, -14.1, -9.8], "axis_of_b_in_HSE06": "0.94 0.31 -0.10", "quadrupole_coupling_eQVzz/h_MHz": {"HSE06": 6.72, "DD-PBE0": 6.73, "r²SCAN": 6.42, "PBEsol": 6.02}, "η_in_HSE06": 0.58}, {"nucleus": "¹¹⁵In", "count": 1, "place_Å": "-0.42 -2.09 2.95", "from_the_nearest_atom_with_the_most_spin_Å": 4.76, "neighbours": "6 O at 2.12 to 2.26 Å", "spin_on_each_atom": {"HSE06": 0.0, "DD-PBE0": 0.0, "r²SCAN": 0.0, "PBEsol": 0.0}, "isotropic_a_MHz": {"HSE06": -12.3, "DD-PBE0": -12.0, "r²SCAN": -20.7, "PBEsol": -16.9}, "axial_b_MHz": {"HSE06": 0.38, "DD-PBE0": 0.38, "r²SCAN": 0.47, "PBEsol": 0.52}, "principal_values_in_HSE06_MHz": [-12.8, -12.7, -11.6], "axis_of_b_in_HSE06": "-0.21 0.89 -0.41", "quadrupole_coupling_eQVzz/h_MHz": {"HSE06": 185, "DD-PBE0": 185, "r²SCAN": 175, "PBEsol": 178}, "η_in_HSE06": 0.55}], "agreement_between_methods": {"about": "Each is against HSE06. The overlap is 1 − Σ|s − s′|/Σ(|s| + |s′|) over all atoms, and is 1 where their spins are the same. The counts and the mean are over the shells above that have a principal value of 5 MHz or more in HSE06, and the mean is of the changes' sizes, in the principal value whose axis lies nearest to that of HSE06's largest. DD-PBE0 has nearly HSE06's share of exact exchange in this host, so their agreement is little test.", "DD-PBE0": {"overlap_of_the_atoms'_spins": 1.0, "shells_with_the_same_sign_of_a": "8 of 8", "same_strongest_shell": true, "mean_change_in_the_largest_principal_value_percent": 1}, "r²SCAN": {"overlap_of_the_atoms'_spins": 0.85, "shells_with_the_same_sign_of_a": "8 of 8", "same_strongest_shell": true, "mean_change_in_the_largest_principal_value_percent": 20}, "PBEsol": {"overlap_of_the_atoms'_spins": 0.67, "shells_with_the_same_sign_of_a": "8 of 8", "same_strongest_shell": true, "mean_change_in_the_largest_principal_value_percent": 29}}, "host_crystal": {"space_group": "P2/m", "primitive_cell_Å": ["6.6346 0.0248 0.0275", "-1.6479 2.8543 0.0000", "1.6985 0.9806 8.6074"], "supercell_matrix": [[-2, -3, 1], [0, 3, -1], [-1, -3, -1]], "nearest_image_Å": 13.2}, "run_times": ["a rough start in PBEsol or PBEsol+U, an HSE06 relaxation, and the couplings in HSE06 and then in the three other methods, in VASP (168 atoms): 11,418 s on 32 vCPUs (AMD EPYC)."]}